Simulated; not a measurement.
{"material": "amorphous SiO₂/largely crystalline HfO₂ with an oxide layer of 75% Ti and 25% Dy", "family": "dipole layers between amorphous silica and largely crystalline hafnia", "design": {"dopant": "Dy", "codopant": "Ti", "share": 75}, "added_cations_1e14_per_cm2": {"Dy": 1.81, "Ti": 5.44}, "method": "Learned potentials made this structure. NEP89 quenched the two films, and PET-MAD relaxed them, and then, with every mass set to 25 u, melted the middle of the stack at 5000 K, held it at 3200 K for 4.5 ps, cooled it to 1400 K in 9 ps and then to 100 K, and relaxed it. r²SCAN in our DFT code at 500 eV (PAW, Γ point, dipole correction) then relaxed it for up to 12 steps, towards 0.12 eV/Å. Atoms tagged 0 stayed where the potentials put them, and those tagged 2 moved as one body. The undoped stacks' and crystalline oxides' values were calculated beforehand in our DFT code, with the same PAW files. A threshold shift is the vacuum step of a blank, which is the same stack with a layer of HfO₂, less this stack's. The learned potential is poor for open 4f shells, so it melted Y in place of Dy, and only the DFT relaxation tells the two apart. There Dy is trivalent, with its 4f electrons held in the core, so their levels are left out of the gap.", "check_against_measurements": "This method missed its check: for six elements, differences between mean shifts were 0.32 V off, where 0.25 was allowed and predicting no change gives 0.44. That supports a large change's direction, and not its size. The other quantities are unchecked. Measured with Dy alone, in other stacks: about −0.25 V from a 1 nm cap, of which an unknown share reached the interface (Van Elshocht et al., Journal of Vacuum Science and Technology B 27, 209, 2009). Measured with Ti alone, in other stacks: about +0.25 V for 1 nm of its oxide (Maeng et al., Applied Physics Letters 96, 082905, 2010).", "limits": "There is no silicon channel, gate metal or fixed charge, and the layer was put at the interface by hand. The potentials have no explicit long-range electrostatics. PET-MAD's energies favour large dipoles more than r²SCAN's do, so it probably exaggerates differences between layers. The slab's free faces can set its gap. The melt's height is fixed by an assumed volume for each oxide, which the added thickness mostly repeats.", "note": "This is one small glass. Its step scatters from glass to glass by 0.6 to 1.2 V, depending on the layer, so only the mean of many is a prediction. A state's shares are as our DFT code divides it among the atoms, and another division would give other shares.", "caution": "Some of these results are doubtful; see the notes after them.", "zero_of_the_shifts": "The blank only adds HfO₂ to HfO₂, which should shift nothing, yet its vacuum step lies 0.26 ± 0.05 V from that of the stack with no layer, for an unknown cause. So the zero of these shifts is unsure by about that much, and those from the blank were mostly more negative than the measured ones. This layer's mean shift is negative from the blank and positive from the stack with no layer, so the calculation doesn't show which way it moves a threshold.", "threshold_shift_of_all_cells_V": {"mean": -0.011, "standard_error": 0.064, "cells": 127, "mean_from_the_stack_with_no_layer": 0.257}, "r2SCAN": {"vacuum_step_hafnia_less_silica_eV": 0.453, "slab_gap_eV": 2.405, "highest_filled_state_shares": {"Si": 0.0, "O": 0.95, "Hf": 0.04, "Ti": 0.01, "Dy": 0.0}, "lowest_empty_state_shares": {"Si": 0.01, "O": 0.19, "Hf": 0.01, "Ti": 0.79, "Dy": 0.0}, "threshold_shift_V": -0.849, "largest_force_left_eV_per_angstrom": 0.137, "dopants": {"Dy": {"effective_coordination_number": 5.82, "oxygen_bond_angstrom": 2.293, "share_of_its_oxygens_on_Si": 0.69, "share_of_its_oxygens_on_Hf": 0.62}, "Ti": {"effective_coordination_number": 4.68, "oxygen_bond_angstrom": 1.897, "share_of_its_oxygens_on_Si": 0.57, "share_of_its_oxygens_on_Hf": 0.39}}, "Si_O_Si_bridges": 36, "oxygens_on_one_Si": 24, "O_O_bonds": 0}, "structure_from_the_learned_potentials": {"cell_angstrom": [10.5, 10.5, 30.0], "elements": "Si O O Si Si Si Si O O Si Si O Si O O O O O O Si O O Si O O O O Si O Si O Si O O O O O O Si O O O Si O Si O Si Si O Si O Si Si O O Si O O O O O O O Si O Si O O O O O O O O O O Hf O O O O O O Hf Hf O Hf Hf Hf Hf O Hf O O Hf Hf Hf O O O O O O Hf Hf O O O O O O O Hf O O Hf O O O O O Hf O Hf O O O O O O O Hf O Hf O Hf Hf O O O Hf O Hf Hf Ti Dy O O O Ti Dy O O O O O O O Ti O O Ti O Ti O Ti O", "tags": "11100111110010101000110110011010100010101011100001110010100110110111010111121121121111111211121121112122112111212211122121112212122112112111221111111111111111111111111", "positions_angstrom": [[1.865, 8.302, 14.409], [4.116, 4.383, 10.739], [4.586, 7.007, 11.018], [3.596, 3.694, 6.732], [5.059, 10.08, 8.552], [0.989, 3.077, 12.716], [3.617, 5.771, 11.383], [0.374, 1.682, 12.154], [9.807, 8.901, 15.373], [0.726, 6.966, 19.128], [6.963, 6.134, 8.319], [6.933, 4.547, 8.61], [0.46, 0.251, 11.322], [4.485, 0.013, 5.341], [7.844, 3.564, 10.929], [4.47, 0.942, 7.856], [2.045, 10.383, 11.261], [0.477, 1.61, 7.999], [4.698, 9.013, 7.404], [1.615, 8.083, 7.191], [0.651, 7.523, 13.666], [10.32, 5.814, 9.478], [4.222, 6.594, 6.685], [10.186, 9.595, 12.14], [0.589, 4.232, 11.67], [10.227, 4.294, 7.341], [6.672, 10.283, 8.718], [6.188, 7.289, 11.163], [4.398, 0.296, 12.434], [5.058, 1.201, 6.338], [8.779, 10.498, 16.82], [3.952, 9.093, 5.94], [10.222, 0.183, 9.881], [4.401, 7.62, 5.404], [2.312, 8.982, 5.982], [0.42, 6.954, 7.118], [6.331, 8.506, 14.863], [8.428, 6.353, 7.617], [4.256, 3.122, 9.748], [5.656, 6.439, 7.427], [8.612, 7.002, 13.889], [4.059, 3.789, 8.279], [3.573, 0.386, 11.017], [3.394, 1.872, 10.343], [7.18, 3.232, 9.5], [4.502, 2.638, 5.888], [7.608, 0.792, 7.819], [0.862, 3.185, 7.816], [8.03, 2.126, 8.691], [7.453, 5.856, 13.701], [10.063, 7.518, 18.117], [0.973, 4.979, 10.274], [9.959, 5.845, 7.857], [2.048, 3.235, 6.716], [6.28, 5.836, 14.884], [10.395, 0.1, 8.253], [6.875, 7.003, 9.711], [1.39, 3.783, 9.243], [3.802, 5.15, 6.083], [4.313, 9.888, 9.957], [7.184, 1.186, 12.266], [8.996, 0.065, 7.39], [2.619, 2.834, 13.016], [6.03, 1.803, 15.421], [0.916, 9.347, 7.992], [1.532, 3.432, 15.581], [5.758, 2.542, 9.832], [6.703, 6.243, 12.299], [6.688, 1.162, 6.503], [8.182, 4.409, 13.426], [2.917, 7.122, 7.6], [5.478, 3.477, 12.846], [3.082, 3.034, 17.911], [1.301, 3.19, 19.872], [9.064, 9.924, 19.748], [6.65, 0.168, 24.659], [7.094, 5.521, 17.162], [8.127, 9.77, 13.894], [8.58, 5.944, 23.018], [0.193, 5.509, 19.677], [3.658, 5.516, 13.024], [9.844, 3.904, 22.277], [6.474, 8.787, 11.742], [8.226, 0.929, 18.562], [0.273, 0.353, 16.127], [7.988, 7.566, 16.75], [2.053, 1.282, 18.768], [5.054, 6.77, 20.158], [0.09, 2.244, 21.356], [5.178, 5.744, 23.528], [8.969, 7.414, 20.785], [5.497, 2.143, 21.768], [6.412, 1.494, 19.639], [3.491, 9.336, 23.486], [5.441, 9.991, 19.784], [10.248, 5.881, 21.731], [7.517, 7.522, 22.312], [0.998, 8.011, 20.306], [1.26, 0.638, 20.493], [0.29, 1.614, 17.832], [6.562, 4.746, 24.502], [9.809, 1.681, 15.016], [0.282, 7.445, 22.782], [5.41, 9.787, 23.468], [3.027, 8.511, 17.478], [6.523, 8.388, 20.611], [7.324, 2.611, 22.569], [3.792, 7.406, 21.466], [3.86, 10.41, 20.84], [1.542, 9.916, 14.59], [1.902, 2.407, 22.403], [1.696, 10.028, 17.587], [2.654, 0.479, 22.231], [5.976, 7.815, 23.638], [6.94, 9.691, 18.294], [8.119, 8.139, 18.955], [3.786, 5.201, 19.652], [6.296, 0.2, 21.851], [4.536, 4.031, 22.505], [4.37, 8.399, 18.973], [3.424, 6.476, 24.03], [2.849, 4.021, 21.308], [8.693, 5.058, 15.86], [4.992, 2.401, 18.37], [8.459, 9.202, 22.93], [9.803, 0.736, 22.374], [7.244, 2.592, 14.718], [8.815, 2.331, 24.608], [3.318, 8.171, 13.712], [1.751, 5.57, 21.996], [4.371, 1.222, 23.055], [10.031, 3.69, 18.513], [6.612, 6.71, 18.713], [8.092, 0.86, 23.489], [0.572, 3.691, 14.212], [10.165, 9.229, 21.561], [8.217, 3.987, 23.703], [8.454, 4.91, 18.441], [9.186, 2.349, 19.816], [4.163, 2.643, 20.322], [2.374, 7.603, 22.786], [1.369, 9.534, 22.534], [3.396, 5.038, 17.633], [4.752, 7.448, 14.971], [3.947, 3.838, 13.786], [3.504, 0.46, 14.539], [6.161, 5.994, 21.705], [5.412, 4.328, 17.557], [0.662, 4.186, 16.764], [7.184, 3.05, 12.561], [10.133, 6.726, 15.969], [2.148, 6.016, 10.728], [1.88, 1.837, 15.652], [5.833, 0.402, 14.646], [1.815, 7.608, 15.888], [4.056, 0.618, 18.356], [6.291, 1.614, 16.989], [4.036, 9.213, 15.955], [8.884, 3.173, 15.433], [8.622, 2.72, 17.173], [2.873, 4.394, 15.47], [6.483, 10.218, 12.93], [4.294, 6.659, 16.744], [7.858, 9.166, 15.774], [2.062, 6.661, 18.209], [9.563, 8.583, 13.479], [4.58, 2.49, 15.123]]}, "structure_after_r2SCAN": {"cell_angstrom": [10.5, 10.5, 30.0], "elements": "Si O O Si Si Si Si O O Si Si O Si O O O O O O Si O O Si O O O O Si O Si O Si O O O O O O Si O O O Si O Si O Si Si O Si O Si Si O O Si O O O O O O O Si O Si O O O O O O O O O O Hf O O O O O O Hf Hf O Hf Hf Hf Hf O Hf O O Hf Hf Hf O O O O O O Hf Hf O O O O O O O Hf O O Hf O O O O O Hf O Hf O O O O O O O Hf O Hf O Hf Hf O O O Hf O Hf Hf Ti Dy O O O Ti Dy O O O O O O O Ti O O Ti O Ti O Ti O", "tags": "11100111110010101000110110011010100010101011100001110010100110110111010111121121121111111211121121112122112111212211122121112212122112112111221111111111111111111111111", "positions_angstrom": [[1.531, 8.137, 14.086], [3.999, 4.341, 10.73], [4.487, 6.943, 10.903], [3.596, 3.694, 6.732], [5.059, 10.08, 8.552], [0.774, 3.05, 12.597], [3.542, 5.732, 11.387], [0.199, 1.662, 12.023], [9.467, 8.777, 15.122], [0.199, 6.775, 18.822], [6.963, 6.134, 8.319], [6.933, 4.547, 8.61], [0.325, 0.21, 11.279], [4.485, 0.013, 5.341], [7.832, 3.456, 10.936], [4.47, 0.942, 7.856], [1.909, 10.354, 11.168], [0.477, 1.61, 7.999], [4.698, 9.013, 7.404], [1.615, 8.083, 7.191], [0.304, 7.394, 13.333], [10.287, 5.831, 9.465], [4.222, 6.594, 6.685], [10.001, 9.608, 12.099], [0.336, 4.225, 11.596], [10.227, 4.294, 7.341], [6.672, 10.283, 8.718], [6.085, 7.167, 11.083], [4.182, 0.148, 12.457], [5.058, 1.201, 6.338], [8.365, 10.336, 16.54], [3.952, 9.093, 5.94], [10.108, 0.143, 9.837], [4.401, 7.62, 5.404], [2.312, 8.982, 5.982], [0.42, 6.954, 7.118], [5.906, 8.265, 14.222], [8.428, 6.353, 7.617], [4.213, 3.092, 9.745], [5.656, 6.439, 7.427], [8.348, 6.818, 13.796], [4.059, 3.789, 8.279], [3.453, 0.328, 10.991], [3.368, 1.824, 10.325], [7.168, 3.224, 9.497], [4.502, 2.638, 5.888], [7.608, 0.792, 7.819], [0.862, 3.185, 7.816], [8.03, 2.126, 8.691], [7.224, 5.656, 13.589], [9.527, 7.326, 17.821], [0.894, 4.961, 10.272], [9.959, 5.845, 7.857], [2.048, 3.235, 6.716], [6.035, 5.587, 14.744], [10.395, 0.1, 8.253], [6.87, 6.986, 9.683], [1.39, 3.783, 9.243], [3.802, 5.15, 6.083], [4.266, 9.876, 9.935], [6.832, 0.985, 12.19], [8.996, 0.065, 7.39], [2.41, 2.891, 12.795], [5.858, 1.597, 15.318], [0.916, 9.347, 7.992], [1.322, 3.219, 15.42], [5.732, 2.555, 9.828], [6.545, 6.044, 12.152], [6.688, 1.162, 6.503], [7.978, 4.211, 13.391], [2.917, 7.122, 7.6], [5.303, 3.311, 12.688], [2.666, 2.802, 17.619], [0.817, 2.999, 19.596], [8.519, 9.723, 19.447], [6.099, -0.08, 24.328], [6.687, 5.242, 16.984], [7.83, 9.635, 13.684], [8.029, 5.697, 22.687], [-0.329, 5.309, 19.329], [3.699, 5.493, 13.033], [9.293, 3.656, 21.946], [6.374, 8.679, 11.562], [7.712, 0.786, 18.242], [-0.081, 0.187, 15.857], [7.466, 7.504, 16.428], [1.726, 1.018, 18.545], [4.543, 6.556, 19.836], [-0.443, 1.993, 21.041], [4.626, 5.497, 23.197], [8.425, 7.184, 20.456], [4.942, 1.935, 21.456], [5.918, 1.342, 19.441], [2.939, 9.088, 23.155], [4.95, 9.814, 19.474], [9.688, 5.64, 21.406], [6.965, 7.275, 21.981], [0.467, 7.797, 20.009], [0.701, 0.416, 20.183], [0.037, 1.426, 17.52], [6.011, 4.498, 24.171], [9.536, 1.499, 14.674], [-0.269, 7.198, 22.451], [4.859, 9.539, 23.137], [2.623, 8.225, 17.156], [5.996, 8.176, 20.288], [6.773, 2.363, 22.238], [3.254, 7.186, 21.126], [3.24, 10.316, 20.361], [1.276, 9.743, 14.361], [1.351, 2.16, 22.072], [1.38, 9.809, 17.281], [2.103, 0.232, 21.9], [5.424, 7.567, 23.307], [6.412, 9.557, 17.983], [7.602, 7.996, 18.637], [3.269, 4.993, 19.349], [5.744, -0.048, 21.52], [3.985, 3.784, 22.174], [3.898, 8.196, 18.68], [2.872, 6.228, 23.699], [2.282, 3.789, 20.981], [8.504, 4.87, 15.824], [4.568, 2.285, 18.133], [7.908, 8.954, 22.598], [9.252, 0.488, 22.042], [7.004, 2.376, 14.518], [8.264, 2.084, 24.277], [2.972, 7.976, 13.39], [1.2, 5.323, 21.665], [3.819, 0.974, 22.724], [9.628, 3.492, 18.203], [6.152, 6.509, 18.401], [7.541, 0.613, 23.158], [0.311, 3.573, 14.107], [9.608, 9.001, 21.246], [7.665, 3.74, 23.372], [7.858, 4.474, 18.319], [8.762, 2.106, 19.441], [3.598, 2.413, 19.997], [1.822, 7.356, 22.455], [0.818, 9.287, 22.203], [2.844, 4.837, 17.351], [4.374, 7.143, 14.625], [3.801, 3.657, 13.666], [3.269, 0.194, 14.575], [5.614, 5.752, 21.369], [4.961, 4.146, 17.283], [0.589, 4.064, 16.635], [6.983, 2.795, 12.444], [9.776, 6.624, 15.692], [2.048, 5.968, 10.81], [1.613, 1.626, 15.366], [5.756, 0.071, 14.808], [1.441, 7.394, 15.539], [3.745, 0.458, 17.923], [6.1, 1.607, 16.9], [3.755, 8.88, 15.689], [8.678, 3.048, 15.096], [8.425, 2.504, 16.8], [2.673, 4.14, 15.215], [6.15, 9.948, 12.852], [3.802, 6.4, 16.437], [7.372, 9.073, 15.477], [1.535, 6.492, 17.902], [9.251, 8.452, 13.254], [4.399, 2.212, 14.918]]}, "notes_on_the_results": {"known_limit": "Where our DFT code holds a lanthanide's 4f shell in the core, it uses pslibrary's PAW files with an added f projector. That projector was set by agreement with VASP, so a repeat in VASP isn't wholly independent. "}, "run_times": ["melt and quench of 2 cells with the learned potential PET-MAD, 64 runs (167 atoms): 2,048 to 5,146 s each on 4 vCPUs (AMD EPYC, Intel Xeon).", "r²SCAN relaxation in our DFT code, 127 runs (167 atoms): 100 to 1,174 s each on 16 vCPUs (AMD EPYC, Intel Xeon).", "HSE06 single point in our DFT code, 4 runs (167 atoms): 507 to 1,115 s each on 16 vCPUs (AMD EPYC, Intel Xeon)."]}